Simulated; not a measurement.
{"formula": "FePt4Ag", "space_group": "P4/mmm", "property": "plasma frequency and Fermi velocity", "method": {"name": "r²SCAN", "program": "The DFT code and BoltzTraP2 26.3.1", "known_error": "In our tests on 28 metals, its plasma frequencies missed the measured ones by 13% in the median and were mostly too high, most of all in the magnets Fe and FeSn, at 1.7 and 2.6 times the measured."}, "notes": ["BoltzTraP2 interpolated the bands from 225 irreducible k-points. The sums over the Fermi surface are at 300 K, without spin–orbit coupling. The plasma frequency is Drude's, unscreened. All electrons are taken to have one mean free path λ, which isn't calculated. Correlations that make electrons heavier are left out.", "These are the figures of the magnetic order that is given, and can change much with that order.", "The remaining notes are on the crystal's structure and ground state.", "r²SCAN puts the magnetic metals Cr, Fe and Co too low in energy beside many of their compounds, so one that has been made can seem unstable, most of all where that element is among its competing phases.", "r²SCAN can give a metal moments that are too large, or that the real one lacks, and can choose the wrong order."], "caution": "The crystal's structure or ground state is in some doubt; see the notes after the results.", "structure": {"cell": {"a": 2.75, "c": 11.993}, "sites": [["Fe", "1a", 0, 0, 0], ["Pt", "2g", 0, 0, 0.3225], ["Pt", "2h", 0.5, 0.5, 0.1508], ["Ag", "1d", 0.5, 0.5, 0.5]], "relaxed_in": "r²SCAN", "starting_structure": "a calculated one from the Alexandria database"}, "values": {"plasma_frequency_eV": 6.81, "rms_fermi_velocity_1e5_m_per_s": 6.81, "resistivity_times_mean_free_path_1e-16_ohm_m2": 7.84, "lowest_plasma_frequency_eV": 4.12, "highest_plasma_frequency_eV": 7.82, "resistivity_times_mean_free_path_along_best_axis_1e-16_ohm_m2": 5.9, "resistivity_times_mean_free_path_along_worst_axis_1e-16_ohm_m2": 22.9, "spin_polarisation_of_current_percent": 8}, "ground_state": {"method": "r²SCAN", "program": "dft", "energy_above_hull_meV_per_atom": 76, "magnetic_order": "ferromagnetic", "kind_of_order_is_decided_in_this_method": false}, "notes_on_the_results": {"notes": ["The plasma frequency is 7.82 eV in the ab plane and 4.12 along c, with a root mean square of 6.81.", "The resistivity times λ is 5.90 × 10⁻¹⁶ Ω m² in the ab plane and 22.9 along c, with a harmonic mean of 7.84.", "The mean plasma frequency is 5.02 eV for the majority spin and 4.61 eV for the minority spin, which add in squares. In these sums the two spins have 0.20 and 0.37 states per eV and atom, with root-mean-square velocities of 8.43 and 5.74 × 10⁵ m/s. With one relaxation time, the current's spin polarisation is 8%, in favour of the majority spin.", "The remaining notes are on the crystal's structure and ground state.", "The magnetic order is undecided, since the lowest states are too close to rank with confidence."]}, "run_times": {"this_property": ["r²SCAN single point with band energies, 3 runs (6 atoms, 1,296 k-points, spin-polarised): from 14 s (bands at 98 k-points) to 21 s (bands at 320 k-points) on 16 vCPUs, summing to 51 s.", "BoltzTraP2, band interpolation and Boltzmann transport, 2 runs (6 atoms, 19 bands): 30 s (225 irreducible k-points) and 41 s (98 irreducible k-points) on 4 vCPUs (AMD EPYC).", "Together these used 18 vCPU-minutes."]}}